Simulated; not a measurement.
{"subject": "2H-WSe₂ with P on 6.25% of the Se sites (2.0×10²¹ cm⁻³)", "series": ["Dopants on 6.25% of the Se sites of 2H-WSe₂ (2.0×10²¹ cm⁻³)", "P on Se in 2H-WSe₂"], "host": {"name": "2H-WSe₂", "space_group": "P6_3/mmc", "conventional_vectors_ang": {"a": [3.3, 0.0, 0.0], "b": [-1.65, 2.858, 0.0], "c": [0.0, 0.0, 13.151]}, "about": "Its lattice was relaxed beforehand in our DFT code, with r²SCAN+rVV10. It's the bulk layered crystal, and not a monolayer. Where the cell has several layers, only one holds a dopant.", "conduction_edge_at": "0.54 of the way from Γ to K", "valence_edge_at": "Γ"}, "cell": {"about": "One neutral dopant in a periodic cell with the undoped lattice, so the dopants form an ordered array, all of them substitutional, with no pairs, clusters or compensating defects. It doesn't show whether so much can be dissolved, or how much of it would be active in a real sample. In particular, one neutral dopant can't form a negative DX centre by taking another's electron.", "formula": "W8Se15P", "nearest_dopants_apart_ang": 6.6, "vectors_ang": [[6.6, 0.0, 0.0], [3.3, 5.716, 0.0], [0.0, 0.0, 13.151]]}, "structure": {"method": "r²SCAN+rVV10 in VASP 6.6.1 (our patched build), on a k-mesh of 4×4×4, shifted off Γ, with our own optimiser. PBEsol first relaxed 6 starts with no symmetry in a cell of 72 atoms: the dopant on its site, with its neighbours moved out or in, with a bond broken in either of two ways, and shaken. r²SCAN+rVV10 then relaxed the lowest few there, each with the symmetry that it nearly had, and the best once more with no symmetry and a bond stretched. The lowest, and up to three others that might be lower at this concentration, were then relaxed in this cell. A form with less symmetry is taken only if it's lower by about 0.03 eV. In r²SCAN+rVV10, a dopant whose valence differs from the replaced atom's began with a moment, and unless one is given lost it, or was lower without it. A hybrid's own relaxation, which wasn't run, might trap a carrier that this leaves free.", "site": "Se site, beside 3 W", "point_group": "3m", "keeps_the_site's_symmetry": true, "dopant's_move_ang": 0.09, "bonds_ang": ["W 2.401", "W 2.401", "W 2.401"], "the_replaced_atom's_bonds_ang": ["W 2.533", "W 2.533", "W 2.533"], "atoms_near_the_dopant_ang": ["P 0.000 0.000 0.000", "W -1.621 -0.936 1.505", "W 0.000 1.871 1.505", "W 1.621 -0.936 1.505", "Se 0.000 0.000 3.222"]}, "lattice_strain": {"method": "r²SCAN+rVV10 in VASP 6.6.1 (our patched build): the doped cell's stress, less the undoped cell's and corrected for the plane waves' cutoff and the forces left on its atoms, over the host's stiffness. This is the strain that would free the cell, to first order, averaged over the dopant's orientations. It includes the free carriers' own effect. The bands below are at the undoped lattice, and the gap's further change is the undoped host's under this strain, in r²SCAN+rVV10.", "known_error": "Against measured lattices, for 17 dopants in Si, Ge, diamond, GaAs, GaSb and two oxides, the median error in the strain over the dopants' density was 0.25 Å³, or 9%, with every sign right, which passed our check. In those oxides, Nb's in SrTiO₃ was 1% too large, and Sn's in In₂O₃ 37% too small. It has no layered host. ", "mean_linear_strain_percent": -0.363, "by_axis_percent": {"across c": 0.154, "along c": -1.395}, "linear_strain_over_the_dopants'_density_ang3": -1.8, "gap's_further_change_eV": -0.068}, "bands": {"method": "Each method is a self-consistent run in VASP 6.6.1 (our patched build) on the structure above, with a Gaussian smearing of 0.08 eV and no spin–orbit coupling. Our own script unfolds its orbitals by projecting them on the host's Bloch states. A doped cell's band edge is where most of the weight of the host's edge state has gone, so the dopant's own states may lie in the gap beyond it. Where the dopant splits degenerate states, an edge or valley is the mean of those that fold onto one k-point of the cell. Changes are from the same cell with no dopant, and an edge's own shift is against the mean potential at the cores of the host's atoms beyond the dopant's neighbours. A share on an atom is that of the weight within all the atoms' spheres. Carriers count as free where over half of their orbital (or 35%, if that gives a whole number of them) lies on the host's few states nearest the edge, or nearly all on its nearest dozen, and the edge itself holds some. Two filled orbitals that share one such state evenly count as one. The plane waves reach 330 eV, with the PAW files P_GW, Se_GW and W_sv. The undoped host's Fermi surface for that many carriers comes from fine k-meshes of its primitive cell, in the same method, at 0 K, and gives the rigid bands' values. The unfolded band's shift and slope at 4 pairs of k-points then give the values with the dopant, and those with the same carriers in a uniform background in its place. Those points lie away from the array's Bragg planes, on HSE06's surface for the nearest of 0.5, 1, 2 or 3 carriers in the cell. An ordered array also slows an orbital just by mixing in the host's states that it folds nearby, as a random alloy wouldn't. So the slope is divided by that which the same mixture of up to 14 of the nearest would have in the rigid bands. The Fermi level and the edges keep the array's repulsion between those states, except among nearly level ones, whose mean is taken. The optical mass is ne²/ε₀ωp², with ωp unscreened, so a measured plasma edge lies lower by about √ε∞. It has no enhancement by phonons. None of these functionals has the carriers' dynamical screening, which narrows a real doped crystal's gap, and only the hybrid has part of their exchange.", "known_error": "The masses missed our check against measured plasma energies: for 10 pairs of host and dopant, HSE06's median error was 32%, and the meta-GGAs' 19 to 34%. In HSE06, Mo in In₂O₃ got no mass, and counts as a miss. P in Ge was within 1%, Sn in In₂O₃ about 10% too light, C in GaAs 45% too heavy, and Nb in SrTiO₃ 65% too light. Two labs' masses for Al in ZnO themselves differ by a factor of 1.8. The rise of the absorption edge, or of the Fermi level over the valence edge, missed our check: for 10 donors in oxides and GaN, HSE06's was always above the measured one, by a median of 0.24 eV, or 82%, and the meta-GGAs' by 0.23 to 0.29 eV. It had the right order in 39 of the 41 pairs of one lab's samples that differ by over 0.05 eV. The gap's narrowing by carriers missed our check: for Si in β-Ga₂O₃ and Zn in GaAs, HSE06 gave only about 12% of that inferred from measurements, and the meta-GGAs about 5%. In our tests on F in ZnO and Al in Si, a cutoff of 620 eV with finer grids moved the meta-GGAs' change of gap, Fermi level and mass by at most 1%. For Al in 54 atoms of Si, a finer k-mesh moved HSE06's by 3%, 1% and under 1%. The array's shape matters. For 147 dopants in two shapes of cell, scaled to one concentration, r²SCAN's change of gap differed by a median of 0.012 eV (28% of it), and for one in ten by over 0.04 eV, or more than its own size. Between two shapes of cell, for 120 donors and acceptors in r²SCAN, the dopant's effect on the Fermi level differed by a median of 0.006 eV (2% of its depth), and for one in ten by over 0.04 eV (9%). Its effect on the mass differed by under 4% of the mass for nine in ten. ", "HSE06, a screened hybrid": {"k_mesh": "3×3×3, through Γ", "spin": "It was run without spin.", "outcome": "Each dopant gives 1 free hole to the host's valence band, or 2.0×10²¹ cm⁻³.", "undoped_gap_eV": 1.496, "gap_change_eV": -0.395, "conduction_edge": {"shift_eV": 0.083, "weight_kept_percent": 96, "on_the_dopant_percent": 0.9}, "valence_edge": {"shift_eV": 0.478, "weight_kept_percent": 74, "on_the_dopant_percent": 15.0, "split_between": [{"shift_eV": -0.646, "weight_percent": 23}, {"shift_eV": 0.478, "weight_percent": 74}]}, "next_valleys": [{"band": "conduction", "at": "0.25 of the way from K to H", "from_the_edge_when_undoped_eV": 0.259, "change_eV": -0.087}, {"band": "valence", "at": "K", "from_the_edge_when_undoped_eV": 0.192, "change_eV": 0.368}], "free_holes": {"undoped_in_a_uniform_background": {"gap_change_eV": -0.036, "fermi_level_below_the_valence_edge_eV": 0.478, "optical_mass_in_electron_masses": 0.791, "unscreened_plasma_energy_eV": 1.87}, "undoped_with_rigid_bands": {"fermi_level_below_the_valence_edge_eV": 0.462, "optical_mass_in_electron_masses": 0.831, "optical_mass_by_axis": {"across c": 0.685, "along c": 1.45}, "unscreened_plasma_energy_eV": 1.83, "states_at_the_fermi_level_per_eV_cm3": 1.1e+22}}, "notes": ["We couldn't follow the unfolded band at the sampled k-points, where the dopant mixes strongly with it or another band crosses it, so it's given no Fermi level or mass."]}, "r²SCAN, a meta-GGA": {"k_mesh": "6×6×6, shifted off Γ", "spin": "It was started with a moment, and lost it.", "outcome": "Each dopant gives 1 free hole to the host's valence band, or 2.0×10²¹ cm⁻³.", "undoped_gap_eV": 1.136, "gap_change_eV": -0.271, "conduction_edge": {"shift_eV": 0.073, "weight_kept_percent": 95, "on_the_dopant_percent": 0.8}, "valence_edge": {"shift_eV": 0.344, "weight_kept_percent": 77, "on_the_dopant_percent": 14.0, "split_between": [{"shift_eV": -0.618, "weight_percent": 21}, {"shift_eV": 0.344, "weight_percent": 77}]}, "next_valleys": [{"band": "conduction", "at": "0.25 of the way from K to H", "from_the_edge_when_undoped_eV": 0.255, "change_eV": -0.066}, {"band": "valence", "at": "K", "from_the_edge_when_undoped_eV": 0.225, "change_eV": 0.269}], "free_holes": {"undoped_in_a_uniform_background": {"gap_change_eV": 0.015, "fermi_level_below_the_valence_edge_eV": 0.461, "optical_mass_in_electron_masses": 0.904, "unscreened_plasma_energy_eV": 1.75}, "undoped_with_rigid_bands": {"fermi_level_below_the_valence_edge_eV": 0.456, "optical_mass_in_electron_masses": 0.897, "optical_mass_by_axis": {"across c": 0.758, "along c": 1.41}, "unscreened_plasma_energy_eV": 1.76, "states_at_the_fermi_level_per_eV_cm3": 1.2e+22}, "rigid_bands'_change_with_spin_orbit_coupling": {"fermi_level's_depth_eV": -0.028, "optical_mass_percent": 9}}, "notes": ["We couldn't follow the unfolded band at the sampled k-points, where the dopant mixes strongly with it or another band crosses it, so it's given no Fermi level or mass."]}, "TASK, a meta-GGA made for band gaps": {"k_mesh": "6×6×6, shifted off Γ", "spin": "It was started with a moment, and lost it.", "outcome": "Each dopant gives 1 free hole to the host's valence band, or 2.0×10²¹ cm⁻³.", "undoped_gap_eV": 1.395, "gap_change_eV": -0.312, "conduction_edge": {"shift_eV": 0.07, "weight_kept_percent": 94, "on_the_dopant_percent": 0.8}, "valence_edge": {"shift_eV": 0.382, "weight_kept_percent": 76, "on_the_dopant_percent": 14.0, "split_between": [{"shift_eV": -0.623, "weight_percent": 22}, {"shift_eV": 0.382, "weight_percent": 76}]}, "next_valleys": [{"band": "conduction", "at": "0.25 of the way from K to H", "from_the_edge_when_undoped_eV": 0.096, "change_eV": -0.059}, {"band": "valence", "at": "K", "from_the_edge_when_undoped_eV": 0.222, "change_eV": 0.303}], "free_holes": {"undoped_in_a_uniform_background": {"gap_change_eV": 0.008, "fermi_level_below_the_valence_edge_eV": 0.468, "optical_mass_in_electron_masses": 0.865, "unscreened_plasma_energy_eV": 1.79}, "undoped_with_rigid_bands": {"fermi_level_below_the_valence_edge_eV": 0.46, "optical_mass_in_electron_masses": 0.86, "optical_mass_by_axis": {"across c": 0.705, "along c": 1.53}, "unscreened_plasma_energy_eV": 1.8, "states_at_the_fermi_level_per_eV_cm3": 1.1e+22}}, "notes": ["We couldn't follow the unfolded band at the sampled k-points, where the dopant mixes strongly with it or another band crosses it, so it's given no Fermi level or mass."]}, "LAK, a meta-GGA made for gaps and bonding": {"k_mesh": "6×6×6, shifted off Γ", "spin": "It was started with a moment, and lost it.", "outcome": "Each dopant gives 1 free hole to the host's valence band, or 2.0×10²¹ cm⁻³.", "undoped_gap_eV": 1.201, "gap_change_eV": -0.276, "conduction_edge": {"shift_eV": 0.076, "weight_kept_percent": 95, "on_the_dopant_percent": 0.8}, "valence_edge": {"shift_eV": 0.352, "weight_kept_percent": 78, "on_the_dopant_percent": 13.0, "split_between": [{"shift_eV": -0.669, "weight_percent": 19}, {"shift_eV": 0.353, "weight_percent": 78}]}, "next_valleys": [{"band": "conduction", "at": "0.25 of the way from K to H", "from_the_edge_when_undoped_eV": 0.263, "change_eV": -0.063}, {"band": "valence", "at": "K", "from_the_edge_when_undoped_eV": 0.223, "change_eV": 0.278}], "free_holes": {"undoped_in_a_uniform_background": {"gap_change_eV": 0.001, "fermi_level_below_the_valence_edge_eV": 0.478, "optical_mass_in_electron_masses": 0.877, "unscreened_plasma_energy_eV": 1.78}, "undoped_with_rigid_bands": {"fermi_level_below_the_valence_edge_eV": 0.466, "optical_mass_in_electron_masses": 0.872, "optical_mass_by_axis": {"across c": 0.735, "along c": 1.39}, "unscreened_plasma_energy_eV": 1.79, "states_at_the_fermi_level_per_eV_cm3": 1.1e+22}}, "notes": ["We couldn't follow the unfolded band at the sampled k-points, where the dopant mixes strongly with it or another band crosses it, so it's given no Fermi level or mass."]}, "agreement": "The methods agree on the number of free carriers. At the undoped lattice the gap narrows in HSE06, r²SCAN, TASK and LAK."}, "run_times": ["PBEsol relaxation of a doped cell in VASP, 6 runs (72 atoms): 379 to 1,334 s each on 8 vCPUs (AMD EPYC, Intel Xeon).", "r²SCAN+rVV10 relaxation of a doped cell in VASP, 2 runs (72 atoms): 1,770 to 2,495 s each on 32 vCPUs (AMD EPYC).", "r²SCAN+rVV10 relaxation of a doped cell in VASP (24 atoms): 724 s on 8 vCPUs (AMD EPYC).", "r²SCAN bands of the doped cell in VASP (24 atoms): 330 s on 16 vCPUs (AMD EPYC).", "r²SCAN+rVV10 relaxation of a doped cell in VASP (24 atoms): 229 s on 16 vCPUs (Intel Xeon).", "r²SCAN+rVV10 stress of the doped cell in VASP (24 atoms): 923 s on 16 vCPUs (Intel Xeon).", "r²SCAN+rVV10 stress of the undoped cell in VASP (24 atoms): 367 s on 16 vCPUs (Intel Xeon).", "r²SCAN bands of the doped cell in VASP (24 atoms): 455 s on 32 vCPUs (AMD EPYC).", "r²SCAN bands of the undoped cell in VASP (24 atoms): 272 s on 16 vCPUs (AMD EPYC).", "r²SCAN bands of the undoped cell with carriers in a uniform background in VASP (24 atoms): 308 s on 16 vCPUs (AMD EPYC).", "TASK bands of the doped cell in VASP (24 atoms): 528 s on 32 vCPUs (AMD EPYC).", "TASK bands of the undoped cell in VASP (24 atoms): 290 s on 16 vCPUs (Intel Xeon).", "TASK bands of the undoped cell with carriers in a uniform background in VASP (24 atoms): 294 s on 16 vCPUs (Intel Xeon).", "LAK bands of the doped cell in VASP (24 atoms): 384 s on 32 vCPUs (Intel Xeon).", "LAK bands of the undoped cell in VASP (24 atoms): 237 s on 16 vCPUs (Intel Xeon).", "LAK bands of the undoped cell with carriers in a uniform background in VASP (24 atoms): 289 s on 16 vCPUs (AMD EPYC).", "HSE06 bands of the doped cell in VASP (24 atoms): 2,318 s on 32 vCPUs (AMD EPYC).", "HSE06 bands of the undoped cell in VASP (24 atoms): 2,106 s on 32 vCPUs (Intel Xeon).", "HSE06 bands of the undoped cell with carriers in a uniform background in VASP (24 atoms): 2,624 s on 32 vCPUs (AMD EPYC)."]}